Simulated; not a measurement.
{"series": "Se replaced by S, on a monolayer of MoSe₂", "what_changes": "the coverage", "about": "These values are gathered from the members' own records, and the series may have further members that aren't given here. A pair of members is compared in the methods that have both. The methods disagree on it if two put it in opposite orders, each by more than any stated margin, and it's otherwise too close to tell if one is within that margin. Signs are counted likewise. A percentage is null where the mean size is within the margin. Agreement between methods doesn't show that they're right.", "quantities": [{"quantity": "the mean energy of Se(surface) + H₂S(g) → S(surface) + H₂Se(g), in eV", "methods_and_checks": ["r²SCAN+rVV10, on the lowest structures that a search on learned potentials and DFT's relaxations found. A mean or a change counts from the starting surface. RPBE, rev-vdW-DF2 and HSE06 are single points on the r²SCAN+rVV10 structures and lattice, and of those only rev-vdW-DF2 has dispersion. The cell keeps the untreated lattice, so a modified layer can be strained. Energies have no zero-point, thermal or spin–orbit terms, and none is a barrier. These values haven't been checked against measurements."], "members": [{"member": "0.7 per nm², or 1/16 for each (1×1) cell of the unreconstructed face", "note": "The added atoms lie on the surface, and break none of its back bonds.", "r²SCAN+rVV10": 0.15, "RPBE": 0.08, "rev-vdW-DF2": 0.1, "HSE06": 0.18}, {"member": "2.6 per nm², or 1/4 for each (1×1) cell of the unreconstructed face", "note": "The added atoms lie on the surface, and break none of its back bonds.", "r²SCAN+rVV10": 0.15, "RPBE": 0.09, "rev-vdW-DF2": 0.12, "HSE06": 0.18}, {"member": "5.3 per nm², or 1/2 for each (1×1) cell of the unreconstructed face", "note": "The added atoms lie on the surface, and break none of its back bonds.", "r²SCAN+rVV10": 0.17, "RPBE": 0.11, "rev-vdW-DF2": 0.13, "HSE06": 0.2}, {"member": "7.9 per nm², or 3/4 for each (1×1) cell of the unreconstructed face", "note": "The added atoms lie on the surface, and break none of its back bonds.", "r²SCAN+rVV10": 0.18, "RPBE": 0.13, "rev-vdW-DF2": 0.15, "HSE06": 0.21}, {"member": "10.6 per nm², or 1 for each (1×1) cell of the unreconstructed face", "note": "The added atoms lie on the surface, and break none of its back bonds.", "r²SCAN+rVV10": 0.2, "RPBE": 0.14, "rev-vdW-DF2": 0.16, "HSE06": 0.23}], "agreement": {"margin": 0.03, "all methods": {"on_each_member's_sign": {"agree": 5, "disagree": 0}, "on_each_pair's_order": {"agree": 2, "disagree": 0, "too_close_to_tell": 8}}, "RPBE against r²SCAN+rVV10": {"on_each_member's_sign": {"agree": 5, "disagree": 0}, "on_each_pair's_order": {"agree": 2, "disagree": 0, "too_close_to_tell": 8}, "mean_difference": -0.06, "mean_absolute_difference_as_percent_of_the_mean_size": 35.3, "mean_absolute_difference_in_changes_between_members_as_percent_of_their_mean_size": null}, "rev-vdW-DF2 against r²SCAN+rVV10": {"on_each_member's_sign": {"agree": 5, "disagree": 0}, "on_each_pair's_order": {"agree": 2, "disagree": 0, "too_close_to_tell": 8}, "mean_difference": -0.038, "mean_absolute_difference_as_percent_of_the_mean_size": 22.4, "mean_absolute_difference_in_changes_between_members_as_percent_of_their_mean_size": null}, "HSE06 against r²SCAN+rVV10": {"on_each_member's_sign": {"agree": 5, "disagree": 0}, "on_each_pair's_order": {"agree": 2, "disagree": 0, "too_close_to_tell": 8}, "mean_difference": 0.03, "mean_absolute_difference_as_percent_of_the_mean_size": 17.6, "mean_absolute_difference_in_changes_between_members_as_percent_of_their_mean_size": null}}}, {"quantity": "the rise of the vacuum level over the slab's inside, in eV", "methods_and_checks": ["r²SCAN+rVV10, on the lowest structures that a search on learned potentials and DFT's relaxations found. A mean or a change counts from the starting surface. RPBE, rev-vdW-DF2 and HSE06 are single points on the r²SCAN+rVV10 structures and lattice, and of those only rev-vdW-DF2 has dispersion. The cell keeps the untreated lattice, so a modified layer can be strained. Energies have no zero-point, thermal or spin–orbit terms, and none is a barrier. These values haven't been checked against measurements."], "members": [{"member": "0.7 per nm², or 1/16 for each (1×1) cell of the unreconstructed face", "r²SCAN+rVV10": 0.04, "RPBE": 0.04, "rev-vdW-DF2": 0.04, "HSE06": 0.04}, {"member": "2.6 per nm², or 1/4 for each (1×1) cell of the unreconstructed face", "r²SCAN+rVV10": 0.16, "RPBE": 0.16, "rev-vdW-DF2": 0.16, "HSE06": 0.17}, {"member": "5.3 per nm², or 1/2 for each (1×1) cell of the unreconstructed face", "r²SCAN+rVV10": 0.33, "RPBE": 0.34, "rev-vdW-DF2": 0.33, "HSE06": 0.35}, {"member": "7.9 per nm², or 3/4 for each (1×1) cell of the unreconstructed face", "r²SCAN+rVV10": 0.52, "RPBE": 0.54, "rev-vdW-DF2": 0.52, "HSE06": 0.56}, {"member": "10.6 per nm², or 1 for each (1×1) cell of the unreconstructed face", "r²SCAN+rVV10": 0.74, "RPBE": 0.77, "rev-vdW-DF2": 0.74, "HSE06": 0.78}], "agreement": {"margin": 0.03, "all methods": {"on_each_member's_sign": {"agree": 5, "disagree": 0}, "on_each_pair's_order": {"agree": 10, "disagree": 0}}, "RPBE against r²SCAN+rVV10": {"on_each_member's_sign": {"agree": 5, "disagree": 0}, "on_each_pair's_order": {"agree": 10, "disagree": 0}, "mean_difference": 0.012, "mean_absolute_difference_as_percent_of_the_mean_size": 3.4, "mean_absolute_difference_in_changes_between_members_as_percent_of_their_mean_size": 4.5}, "rev-vdW-DF2 against r²SCAN+rVV10": {"on_each_member's_sign": {"agree": 5, "disagree": 0}, "on_each_pair's_order": {"agree": 10, "disagree": 0}, "mean_difference": 0.0, "mean_absolute_difference_as_percent_of_the_mean_size": 0.0, "mean_absolute_difference_in_changes_between_members_as_percent_of_their_mean_size": 0.0}, "HSE06 against r²SCAN+rVV10": {"on_each_member's_sign": {"agree": 5, "disagree": 0}, "on_each_pair's_order": {"agree": 10, "disagree": 0}, "mean_difference": 0.022, "mean_absolute_difference_as_percent_of_the_mean_size": 6.1, "mean_absolute_difference_in_changes_between_members_as_percent_of_their_mean_size": 6.3}}}]}